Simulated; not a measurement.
{"formula": "Tl2SiSe3", "space_group": "P-1", "property": "band gap under pressure", "method": {"name": "r²SCAN+rVV10, from cells of slightly less and more volume with the shape and atoms relaxed, at 0 K", "program": "dft", "known_error": "In our tests of r²SCAN on nine mostly stiff crystals without moments, the gap's dE/d ln V was on average 1.0 eV from the measured one and its dE/dP 7 meV per GPa, though a soft crystal's error per GPa can be many times that."}, "notes": ["The slopes leave out spin–orbit coupling, which can change them.", "The remaining notes are on the crystal's structure and ground state.", "The gap in r²SCAN+rVV10 is typically 20 to 30% too narrow, by our tests."], "structure": {"cell": {"a": 6.802, "b": 6.878, "c": 8.693, "alpha": 111.47, "beta": 91.04, "gamma": 112.92}, "sites": [["Tl", "2i", 0.0598, 0.3888, 0.1686], ["Tl", "2i", 0.3216, 0.2461, 0.6048], ["Si", "2i", 0.4537, 0.0681, 0.1814], ["Se", "2i", 0.1145, 0.984, 0.2299], ["Se", "2i", 0.2849, 0.7407, 0.59], ["Se", "2i", 0.4733, 0.7358, 0.9947]], "relaxed_in": "r²SCAN+rVV10", "starting_structure": "a calculated one from the Materials Project"}, "values": {"gap_slope_with_pressure_meV_per_GPa": -121, "gap_slope_with_log_volume_eV": 2.55, "least_direct_gap_slope_with_log_volume_eV": 3.44, "hydrostatic_bulk_modulus_GPa": 21.1}, "ground_state": {"method": "r²SCAN+rVV10", "program": "dft", "energy_above_hull_meV_per_atom": 0, "band_gap_eV": 1.73, "band_gap_with_spin_orbit_eV": 1.65, "magnetic_order": "none"}, "notes_on_the_results": {"notes": ["With 2% less and more volume (steps of 0.02 in ln V), and the shape and atoms relaxed, the pressure changes by +0.45 and −0.40 GPa, which is a bulk modulus of 21.1 GPa. Each 1% of volume changes a by 0.51%, b by 0.31% and c by 0.24%, and the angles too.", "The r²SCAN+rVV10 gap changes by −52 meV when squeezed and by +50 meV when stretched, so dE/d ln V is 2.55 eV and dE/dP is −120.9 meV per GPa.", "The least direct gap changes by −72 meV when squeezed and by +66 meV when stretched, so its dE/d ln V is 3.44 eV and its dE/dP is −162.8 meV per GPa."]}, "run_times": {"this_property": ["r²SCAN+rVV10 relaxation in a fixed cell, 11 runs (12 atoms, 120 k-points): from 17 s (1 step) to 58 s (6 steps) on 16 vCPUs (AMD EPYC), summing to 7.1 min.", "r²SCAN+rVV10 single point with band energies, 3 runs (12 atoms, 36 k-points): from 14 s (bands at 77 k-points) to 19 s (bands at 80 k-points) on 16 vCPUs (AMD EPYC), summing to 48 s.", "Together these used 2.1 vCPU-hours."]}}